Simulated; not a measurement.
{"formula": "ScZn11Al", "space_group": "C2/m", "property": "optical response and colour of a metal", "method": {"name": "r²SCAN", "program": "dft", "known_error": "In our tests on 21 metals, its reflectance near 633 nm missed the measured one by 4 percentage points in the median, but by 19 to 28 in copper, TiN and AuAl₂, and in an earlier test by 38 in VN."}, "notes": ["The spectrum is that of independent particles, without local fields or spin–orbit coupling. The free electrons' damping isn't calculated, but taken as 0.1 eV. The transitions between bands are smeared by 0.1 eV, and their lifetimes, which would smooth peaks and dips, are left out.", "A reflectance is a flat surface's at normal incidence, and the colour is that of its mirror reflection in daylight. They and ε are means over polarisations. The film is free-standing and has that mean ε, and the sunlight is AM1.5G. The sphere is far smaller than the wavelength, and a value for a range is a mean over photon energy.", "The lowest plasmon is taken as the first energy at which ε₁ rises through zero with an ε₂ under 2, or under 5 if that zero is sharp. The strongest peak of energy loss can lie far higher. Over 8 eV ε₁ often grazes zero, so the plasmon can be many eV wide, and another zero could have counted. Its energy hasn't been tested against measurement."], "structure": {"cell": {"a": 5.175, "b": 12.223, "c": 6.626, "beta": 112.64}, "sites": [["Sc", "2a", 0, 0, 0], ["Zn", "2d", 0, 0.5, 0.5], ["Zn", "4e", 0.25, 0.25, 0], ["Zn", "8j", 0.1043, 0.3919, 0.2133], ["Zn", "8j", 0.1762, 0.1767, 0.3507], ["Al", "2c", 0, 0, 0.5]], "relaxed_in": "r²SCAN", "starting_structure": "a calculated one from the Alexandria database"}, "values": {"unscreened_plasma_energy_of_free_electrons_eV": 5.56, "least_unscreened_plasma_energy_over_polarisations_eV": 5.03, "polarisation_of_plasmon_and_onset": "in the direction in which the crystal conducts best", "lowest_plasmon_eV": 12.89, "interband_onset_eV": null, "reflectance_percent": {"450 nm": 71, "550 nm": 68, "633 nm": 66, "650 nm": 65}, "permittivity_at_633_nm": {"ε1": -1.3, "ε2": 43}, "interband_ε2": {"0.5 eV": 53, "0.75 eV": 39, "1 eV": 43, "1.25 eV": 38, "1.5 eV": 41, "2 eV": 42, "3 eV": 24, "5 eV": 3.9}, "plasmonic_quality_−ε1/ε2_at_633_nm": 0.03, "colour_CIELAB": {"L*": 86, "a*": -1, "b*": -2, "C*": 2}, "sunlight_absorbed_by_an_opaque_piece_percent": 32, "daylight_through_a_10_nm_film_percent": 9, "width_of_hyperbolic_range_eV": 0.0, "absorption_of_a_small_sphere_in_water_um2_per_um3": {"400 to 700 nm": 7.2, "700 to 1350 nm": 3.3}, "mean_interband_ε2_from_800_to_2500_nm": 41}, "ground_state": {"method": "r²SCAN", "program": "dft", "energy_above_hull_meV_per_atom": 11, "magnetic_order": "none"}, "notes_on_the_results": {"notes": ["The free electrons' plasma energy is 5.56 eV (6.4 along a, 5.1 along b and 5.0 perpendicular to the ab plane). The plasmon is given for light polarised in the direction in which the crystal conducts best. That polarisation's ε₁ first rises through zero at 1.43 eV, but with an ε₂ of 39 that is too damped to count as a plasmon. The lowest zero that is sharp, or has little loss, is the plasmon at 12.89 eV.", "For light polarised in the direction in which the crystal conducts best, the ε₂ of the transitions between bands is already over 1 at 0.3 eV, the lowest energy that is looked at, so no onset is given. A clear window, in which it stays under 1 just above the plasmon, is looked for only where the plasmon lies under 5 eV.", "At 633 nm, by axis, ε is −6.6 + 44i at 32° from a, 0.06 + 42i at 54° from c and 2.7 + 42i along b. Depending on the polarisation, the reflectance runs from 64 to 68%, a contrast of 3 points by the unrounded values.", "The absorption of a small sphere of it in water has no strong, clear peak between 0.5 and 5 eV, but rises to 51 μm² per μm³ by 5 eV. The sphere's plasmon needs ε₁ near −3.5 and a small ε₂.", "From 0.84 eV to 1.43 eV, ε₁ is negative for one polarisation and positive for another, and that is the widest of several such stretches. But to count as hyperbolic it has to be larger in size than ε₂ in both, and no such range is 0.05 eV wide. Within that stretch it comes nearest at 1.00 eV, where ε is −17 + 46i along a and 7.5 + 45i perpendicular to the ab plane."]}, "run_times": {"this_property": ["r²SCAN single point with independent-particle optics (13 atoms, 375 k-points, 140 bands, k·p interpolation between the k-points): 68 s on 16 vCPUs (AMD EPYC)."]}}